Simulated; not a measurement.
{"formula": "NbCo", "space_group": "Cmcm", "property": "magnetocrystalline anisotropy and orbital moments", "method": {"name": "r²SCAN with spin–orbit coupling, in the projected form, by second variation, summed by tetrahedra", "program": "dft", "known_error": "On 20 ferromagnetic metals in our tests, given their measured structures and orders, it had the measured easy direction for 16 and the anisotropy constant within a factor of two for 10, but another order can reverse its sign. r²SCAN has no unique form for spins that can tilt. On 60 random magnets with small cells, in the DFT code but with smearing, older PAW data and coarser k-meshes, the spin–orbit part in its multicollinear form, which we trust less, differed from the projected form's by a median of 21%, and had the other sign for 6. In the projected form, second variation came within 10% of self-consistent runs for 56 of the 58 of those that had both."}, "notes": ["In the calculated order, spins are opposed in all of the Co–Co pairs at 2.63 Å and in none at 2.98 Å. The real crystal's pattern can be another.", "The anisotropy is for 0 K, and includes the dipolar energy. We haven't tested the orbital moments against measurements.", "The remaining notes are on the crystal's structure and ground state.", "r²SCAN puts the magnetic metals Cr, Fe and Co too low in energy beside many of their compounds, so one that has been made can seem unstable, most of all where that element is among its competing phases.", "r²SCAN can give a metal moments that are too large, or that the real one lacks, and can choose the wrong order."], "caution": "Some of these results are doubtful; see the notes after them.", "structure": {"cell": {"a": 2.975, "b": 9.523, "c": 4.054}, "sites": [["Nb", "4c", 0, 0.1424, 0.25], ["Co", "4c", 0, 0.4124, 0.25]], "relaxed_in": "r²SCAN", "starting_structure": "a calculated one from the Alexandria database"}, "values": {"anisotropy_constant_MJ_per_m3": 0.062, "anisotropy_energy_meV_per_magnetic_atom": 0.011, "easy_axis": "a", "hard_axis": "b", "direction_is_clear_of_the_k_point_error": false, "orbital_moments_μB": {"spins along a": {"Nb": -0.001, "Co": 0.04}, "spins along c": {"Nb": 0.012, "Co": 0.043}}}, "ground_state": {"method": "r²SCAN", "program": "dft", "energy_above_hull_meV_per_atom": 69, "magnetic_order": "antiferromagnetic"}, "notes_on_the_results": {"notes": ["Spin–orbit coupling is added to the collinear state by second variation. In r²SCAN the spin moments within atomic spheres are Nb ±0.05, Co ±1.03 μB.", "The easiest direction comes out as a. Spins along c cost 0.0112 meV per magnetic atom more, and along b, the hardest, 0.0558. The barrier between the first two is K = 0.062 MJ/m³, to within about 0.053 from the k-points and how they are summed. K is too near its error, so which direction is easier isn't settled.", "In meV per magnetic atom, the energy along c less that along a is made of +0.0125 from spin–orbit coupling in second variation with smearing, −0.0103 from removing the smearing and +0.0089 from the dipolar fields between the atoms (without a sample's shape). Half the change in each element's spin–orbit energy is Nb −0.0426, Co +0.0554. That splits what two elements cause together equally between them, and would add up to the first part if second order were exact. The shares leave out what removing the smearing adds, so they are at best a rough guide to which element causes the anisotropy.", "Orbital moments are means over a site's atoms, projected on orthogonalised (Löwdin) atomic orbitals, in second variation, and positive where parallel to the atom's spin.", "The elements' parts nearly cancel, so second variation may be far off a self-consistent result.", "The dipolar part is summed over the spin density of the run without spin–orbit coupling. It leaves out each atom's field on itself, taking an atom to be all the points that lie nearest to it. With touching spheres as the atoms, it would be +0.0084 meV per magnetic atom, in place of +0.0089.", "In its projected form, r²SCAN sees the spin density only along the direction that is being tested, so a tilt of the spins away from that direction has no exchange field.", "The finest k-mesh has 20,250 points. The directions' energies are summed on it by tetrahedra, which have no smearing but converge more slowly with the k-mesh. The density, the spin and orbital moments and the elements' shares have a Gaussian smearing of 0.1 eV. The PAW data and the cutoff, of 561 eV, are the defaults of the DFT code.", "The remaining notes are on the crystal's structure and ground state.", "The crystal lies 69 meV per atom above another structure of this formula, one built by analogy with a form of NbRh, in space group Pm-3m."]}, "run_times": {"this_property": ["r²SCAN single point (4 atoms, 750 k-points, spin-polarised): 20 s on 4 vCPUs (Intel Xeon).", "NumPy and SciPy, dipolar sum over the spin density: 1 s on 4 vCPUs (Intel Xeon).", "r²SCAN single point with force-theorem magnetic anisotropy, continued from the converged state, 2 runs (4 atoms, 750 k-points, spin-polarised): 2.5 min (6,000-point k-mesh for the non-self-consistent bands) and 7.2 min (20,250-point k-mesh for the non-self-consistent bands) on 4 vCPUs (Intel Xeon).", "Together these used 40 vCPU-minutes."]}}